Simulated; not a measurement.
{"formula": "Li7NbO6", "space_group": "R3", "property": "surface energy and band edges", "of": {"face": "(0 0 0 1)", "terminations": ["3 Li, with 3 O at 0.50 Å and Li at 1.49 Å beneath it as cut", "3 Li, with 3 O at 0.49 Å and Nb at 1.66 Å beneath it as cut"]}, "method": {"name": "r²SCAN on a slab, with HSE06 for the band edges that are marked so", "program": "dft", "known_error": "In our tests on ten faces, ionisation energies were on average 0.4 eV off in HSE06 and 0.8 in r²SCAN, and up to 1.1 and 1.7 too low (MgO), and seven faces' affinities 0.3 and 0.4 eV off on average, and up to 0.9 and 1.2; the surface energy is untested."}, "notes": ["The cut breaks 22.8 Li–O (1.99 to 2.00 Å) bonds per nm², for the two new faces together.", "The slab's two sides differ, so its energy and stress are their means, and any pair of numbers is in the order of the terminations.", "The slab is bare and stoichiometric. A learned potential (PET-OMat) chose its cut and starting positions, from which r²SCAN relaxed it, with its middle held. A reconstruction may have been missed.", "The remaining notes are on the crystal's structure and ground state.", "In a wide-gap oxide of Ti, V, Nb, Ta, Mo or W, the gap in r²SCAN is typically 0 to 15% below the measured edge of absorption, by our tests."], "structure": {"cell": {"a": 5.516, "c": 14.576}, "sites": [["Li", "3a", 0, 0, 0], ["Li", "9b", 0.0065, 0.3886, 0.4619], ["Li", "9b", 0.0151, 0.7278, 0.5645], ["Nb", "3a", 0, 0, 0.3477], ["O", "9b", 0.0486, 0.6771, 0.095], ["O", "9b", 0.0549, 0.3531, 0.932]], "relaxed_in": "r²SCAN", "starting_structure": "a calculated one from the Materials Project", "slab": {"atoms": 70, "thickness_A": 24.3, "surface_cell": {"a": 5.52, "b": 5.52, "gamma": 120.0}}}, "values": {"mean_surface_energy_J_per_m2": 0.63, "ionisation_energy_eV": [4.49, 4.6], "electron_affinity_eV": [0.21, 0.33], "ionisation_energy_hse06_eV": [5.17, 5.31], "electron_affinity_hse06_eV": [-0.19, -0.06], "mean_tensile_surface_stress_averaged_over_directions_N_per_m": 1.4, "outer_atoms_move_out_from_slab_middle_A": [{"Li": -0.05}, {"Li": -0.08}]}, "ground_state": {"method": "r²SCAN", "program": "dft", "energy_above_hull_meV_per_atom": 39, "magnetic_order": "none"}, "run_times": {"this_property": ["The learned potential PET-OMat, first guess at the structure, which DFT may not use (14 atoms): 10 s on 4 vCPUs (AMD EPYC).", "The learned potential PET-OMat, screening and relaxations of candidate slabs, 3 runs (at most 128 atoms): from 87 s (1 face) to 7.1 min (14 faces) on 16 vCPUs, summing to 11 min.", "r²SCAN single point, 10 runs (cell with vacuum): from 10 s (70 atoms, 16 k-points) to 52 s (112 atoms, 12 k-points) on 16 vCPUs (AMD EPYC), summing to 4.6 min.", "r²SCAN single point, 3 runs: from 15 s (14 atoms, 126 k-points) to 17 s (14 atoms, 132 k-points) on 4 vCPUs (AMD EPYC), summing to 49 s.", "r²SCAN single point, 2 runs: 6 s (14 atoms, 80 k-points) and 12 s (42 atoms, 16 k-points, cell with vacuum) on 4 vCPUs.", "r²SCAN relaxation in a fixed cell (42 atoms, 9 k-points, cell with vacuum, 5 steps): 18 s on 4 vCPUs (Intel Xeon 6975P-C).", "r²SCAN relaxation in a fixed cell, 5 runs (cell with vacuum): from 16 s (70 atoms, 9 k-points, 4 steps) to 51 s (112 atoms, 6 k-points, 9 steps) on 16 vCPUs (AMD EPYC), summing to 2.6 min.", "r²SCAN single point with band energies, 3 runs (cell with vacuum): from 20 s (70 atoms, 16 k-points, bands at 14 k-points) to 89 s (112 atoms, 12 k-points, bands at 22 k-points) on 16 vCPUs (AMD EPYC), summing to 3.0 min.", "r²SCAN single point with band energies, 2 runs (14 atoms, bands at 1 k-point): 7 s (50 k-points) and 7 s (4×4×4 k-mesh) on 4 vCPUs (AMD EPYC).", "HSE06 single point with band energies (14 atoms, 50 k-points, bands at 4 k-points): 10 s on 16 vCPUs (AMD EPYC).", "HSE06 single point, 3 runs (cell with vacuum): from 27 s (42 atoms, 9 k-points) to 68 s (84 atoms, 4 k-points) on 16 vCPUs (AMD EPYC), summing to 2.7 min.", "Together these used 6.5 vCPU-hours.", "These runs were for 3 cuts of its faces together."]}}